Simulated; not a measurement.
{"formula": "CsCr5Se8", "space_group": "C2/m", "property": "relaxed structure and formation energy", "method": {"name": "r²SCAN", "program": "dft", "known_error": "On compounds other than oxides and halides in our tests, it missed measured formation enthalpies by 0.06 eV per atom and volumes by 1.6% on average. Its competing phases and elements may have used any of our builds. Put on one zero, their energies agreed within 0.13 meV per atom in nine of ten, but about one magnetic run in fifty ended in another state."}, "notes": ["A learned potential took the relaxation's first steps, and DFT finished it. No distortion of lower symmetry was looked for, except any that an order of spins or orbitals brings, so the crystal may be unstable against one.", "The hull is built from a list of measured and predicted phases of these elements, in the same method. Most of those were relaxed by a learned potential and then loosely by DFT, which in a few left the potential's cell as it was.", "In our tests the cohesive energies of 22 transition metals missed by 0.4 eV per atom on average, and a compound carries its elements' errors in proportion.", "A label such as Cr1 counts that element's sites, in the structure's order.", "The formation energy is relative to bcc Cs, antiferromagnetic bcc Cr and trigonal Se.", "Our list of phases has no other structure of this formula, so none was compared.", "r²SCAN can choose the wrong magnetic order, or give one to a crystal that really has none."], "caution": "Some of these results are doubtful; see the notes after them.", "values": {"formation_energy_eV_per_atom": -0.967, "energy_above_hull_meV_per_atom": 0, "cohesive_energy_eV_per_atom": 3.71, "band_gap_eV": 0.5, "gap_is_direct": false, "least_direct_gap_eV": 0.87, "density_g_per_cm3": 5.42, "volume_Å3_per_atom": 22.43, "magnetic_order": "ferromagnetic", "kind_of_order_is_decided_in_this_method": false, "net_moment_μB_per_formula_unit": 15.0, "dimensions_of_bonding": 3, "is_polar": false, "nearest_neighbours_Å": {"Cr–Se": 2.48, "Cs–Se": 3.62}, "neighbours": {"Cs": "10 Se (4 at 3.62, 4 at 3.79 and 2 at 3.85 Å) and 2 Cs at 3.69 Å", "Cr1": "6 Se (4 at 2.53 and 2 at 2.54 Å) [CrSe₆ octahedron, angles 86 to 94°]", "Cr2 and Cr3": "6 Se at 2.48 to 2.67 Å [CrSe₆ octahedron, angles 86 to 96°]", "Se1": "4 Cr (1 at 2.51, 2 at 2.53 and 1 at 2.60 Å) and 1 Cs at 3.85 Å", "Se2": "5 Cr (1 at 2.57, 2 at 2.65 and 2 at 2.67 Å)", "Se3 and Se4": "3 Cr at 2.48 to 2.54 Å and 2 Cs at 3.62 to 3.79 Å"}, "shortest_distances_of_other_pairs_Å": {"Cr–Cr": 3.15}, "lowest_mixture_of_other_formulas": [{"formula": "Cs3Cr20Se32", "space_group": "P-1", "share_of_atoms": 0.561, "formation_energy_eV_per_atom": -0.935, "structure_is_from": "the Materials Project"}, {"formula": "CsCr3Se5", "space_group": "C2/m", "share_of_atoms": 0.367, "formation_energy_eV_per_atom": -1.003, "structure_is_by_analogy": true}, {"formula": "Cr3Se4", "space_group": "C2/m", "share_of_atoms": 0.071, "formation_energy_eV_per_atom": -0.826, "structure_is_from": "the Materials Project"}], "energy_above_that_mixture_meV_per_atom": -15}, "structure": {"cell": {"a": 19.04, "b": 3.693, "c": 9.236, "beta": 104.82}, "sites": [["Cs", "2a", 0, 0, 0], ["Cr", "2d", 0, 0.5, 0.5], ["Cr", "4i", 0.1596, 0, 0.4812], ["Cr", "4i", 0.2049, 0, 0.8342], ["Se", "4i", 0.0758, 0, 0.6515], ["Se", "4i", 0.2608, 0, 0.3422], ["Se", "4i", 0.3279, 0, 0.0123], ["Se", "4i", 0.4122, 0, 0.6656]], "relaxed_in": "r²SCAN", "before_relaxation": {"source": "a calculated one from the Materials Project", "space_group": "C2/m", "cell": {"a": 19.043, "b": 3.693, "c": 9.231, "beta": 104.69}, "sites": [["Cs", "2a", 0, 0, 0], ["Cr", "2d", 0, 0.5, 0.5], ["Cr", "4i", 0.1598, 0, 0.4817], ["Cr", "4i", 0.2048, 0, 0.8346], ["Se", "4i", 0.0756, 0, 0.6521], ["Se", "4i", 0.2609, 0, 0.342], ["Se", "4i", 0.328, 0, 0.0113], ["Se", "4i", 0.4118, 0, 0.6651]]}}, "notes_on_the_results": {"notes": ["Through its 6 Se, Cr1 shares edges with 6 Cr, and corners with 4 Cr (Cr–Se–Cr 132°). Through its 6 Se, Cr2 shares a face with 1 Cr, edges with 6 Cr, and corners with 4 Cr (Cr–Se–Cr 130 to 132°). Through its 6 Se, Cr3 shares a face with 1 Cr, edges with 4 Cr, and corners with 6 Cr (Cr–Se–Cr 130 to 132°). That count leaves out Cs.", "The relaxed crystal is itself among the listed phases, one from the Materials Project, and the Materials Project or the COD lists a sample in its space group.", "The magnetic order is undecided, since the lowest states are too close to rank with confidence.", "The gap depends on the order: in r²SCAN and on the same k-points, another state, with opposed spins and no net moment, has a gap that is 0.42 eV wider.", "The band gap is indirect, from a point near k = (0.44, 0, 0.22) to a point near k = (0.01, 0.39, −0.5). Both edges of the gap belong to the majority spin. The least direct gap within one spin lies at Γ. Here k is in the reciprocal axes of the conventional cell.", "Without a U, the gap in r²SCAN of a compound with moments on an open d shell can be several times too narrow."]}, "run_times": {"relaxation_and_ground_state": ["r²SCAN single point, 2 runs (14 atoms): 19 s (36 k-points, spin-polarised) and 20 s (80 k-points, light settings) on 4 vCPUs (AMD EPYC).", "r²SCAN single point, 40 runs (spin-polarised): from 9 s (14 atoms, 80 k-points, light settings) to 43 s (28 atoms, 40 k-points, light settings) on 16 vCPUs (AMD EPYC), summing to 13 min.", "r²SCAN relaxation, 3 runs (spin-polarised): from 24 s (14 atoms, 80 k-points, 5 steps) to 31 s (28 atoms, 45 k-points, 5 steps) on 16 vCPUs (AMD EPYC), summing to 80 s.", "r²SCAN single point with band energies, 3 runs (14 atoms, 150 k-points, spin-polarised): from 25 s (bands at 15 k-points) to 54 s (bands at 148 k-points) on 16 vCPUs (AMD EPYC), summing to 1.8 min.", "Together these used 4.3 vCPU-hours."]}}